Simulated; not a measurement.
{"formula": "Zr5Ge3N", "space_group": "P6_3/mcm", "property": "surface energy and work function", "of": {"face": "(0 0 0 1)", "termination": "half a plane of Zr2N, with Zr3Ge3 at 1.41 Å beneath it as cut"}, "method": {"name": "r²SCAN on a slab", "program": "dft", "known_error": "In our r²SCAN tests, work functions were 0.2 eV too low on average and up to 0.7 (37 faces of 16 crystals), and five elements' mean surface energies within 21% of measurement; compounds' are untested."}, "notes": ["The surface stress is rough: in our test on one face of a metal, it went from 0.8 to 1.9 N/m with the mesh and the thickness.", "The cut leaves half of one plane on each side, and a face that ends in a whole plane can have very different values.", "The cut breaks 25.3 Zr–Zr (2.83 to 3.45 Å), 21.7 Zr–Ge (2.81 to 3.15 Å) and 5.4 Zr–N (2.33 Å) bonds per nm², for the two new faces together.", "The slab is bare and stoichiometric. A learned potential (PET-OMat) chose its cut and starting positions, from which r²SCAN relaxed it. A reconstruction may have been missed, and no other thickness was tried."], "structure": {"cell": {"a": 7.997, "c": 5.66}, "sites": [["Zr", "4d", "1/3", "2/3", 0], ["Zr", "6g", 0.2317, 0, 0.25], ["Ge", "6g", 0.596, 0, 0.25], ["N", "2b", 0, 0, 0]], "relaxed_in": "r²SCAN", "starting_structure": "a guess, made by putting other elements into another crystal's structure, and relaxing or resizing it with learned potentials", "slab": {"atoms": 72, "thickness_A": 11.3, "surface_cell": {"a": 8.0, "b": 13.85, "gamma": 90.0}}}, "values": {"surface_energy_J_per_m2": 1.88, "work_function_eV": 3.16, "tensile_surface_stress_averaged_over_directions_N_per_m": 1.1, "outer_atoms_move_out_from_slab_middle_A": {"Zr": -0.03, "N": -0.44}}, "ground_state": {"method": "r²SCAN", "program": "dft", "energy_above_hull_meV_per_atom": 0, "magnetic_order": "none"}, "notes_on_the_results": {"notes": ["Another cut of this face gives 1.89 J/m², as the mean of its two sides.", "Another cut of this face gives 1.91 J/m², as the mean of its two sides."]}, "run_times": {"this_property": ["The learned potential PET-OMat, first guess at the structure, which DFT may not use (18 atoms): 7 s on 4 vCPUs (AMD EPYC).", "The learned potential PET-OMat, screening and relaxations of candidate slabs, 3 runs (at most 112 atoms): from 51 s (1 face) to 3.8 min (12 faces) on 16 vCPUs (AMD EPYC), summing to 6.0 min.", "r²SCAN relaxation in a fixed cell, 5 runs (cell with vacuum): from 43 s (36 atoms, 25 k-points, 7 steps) to 3.2 min (90 atoms, 12 k-points, 8 steps) on 16 vCPUs, summing to 8.9 min.", "r²SCAN single point, 9 runs: from 27 s (18 atoms, 588 k-points) to 2.8 min (18 atoms, 696 k-points) on 16 vCPUs (Intel Xeon), summing to 14 min.", "Together these used 7.7 vCPU-hours.", "These runs were for 5 cuts of its faces together."]}}